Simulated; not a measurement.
{"formula": "MnO2", "space_group": "Pnma", "property": "magnetic ground state among collinear orders", "method": {"name": "r²SCAN+U (U = 1.7 eV on Mn)", "program": "dft", "known_error": "On oxides and halides with a U in our tests, it told rightly whether a magnet has a net moment or is an antiferromagnet in 158 of 184, missed measured ordered moments by 0.3 μB on average, and gave an order to 10 of 11 that really have none. Its competing phases and elements may have used one too. Put on one zero, their energies agreed within 0.13 meV per atom in nine of ten, but about one magnetic run in fifty ended in another state."}, "notes": ["The moments are spins alone, and a site's is that within a sphere whose radius is about 0.4 of its atom's shortest bond.", "A label such as O2 counts that element's sites, in the structure's order.", "In our tests on oxides, the gap in r²SCAN with a U missed measured ones by 0.5 eV on average, and was about as often too wide as too narrow."], "caution": "Some of these results are doubtful; see the notes after them.", "values": {"magnetic_order": "antiferromagnetic", "kind_of_order_is_decided_in_this_method": true, "net_moment_μB_per_formula_unit": 0.0, "site_moments_μB": {"Mn": [2.59, -2.59], "O2": [0.07, -0.07]}, "list_of_orders": [{"order": "the ground state's order (spins opposed in none of the Mn–Mn pairs at 2.86 Å, none at 2.88 Å, all at 3.42 Å and none at 4.52 Å)", "energy_meV_per_magnetic_atom": -31}, {"order": "spins opposed in none of the Mn–Mn pairs at 2.86 Å, all at 2.88 Å, all at 3.42 Å and none at 4.52 Å", "energy_meV_per_magnetic_atom": -24}, {"order": "spins opposed in all of the Mn–Mn pairs at 2.86 Å, half at 2.88 Å, half at 3.42 Å and none at 4.52 Å", "energy_meV_per_magnetic_atom": -3.0}, {"order": "spins opposed in all of the Mn–Mn pairs at 2.86 Å, half at 2.88 Å, half at 3.42 Å and all at 4.52 Å", "energy_meV_per_magnetic_atom": -2.0}, {"order": "parallel spins", "energy_meV_per_magnetic_atom": 0}]}, "structure": {"cell": {"a": 9.24, "b": 2.863, "c": 4.52}, "sites": [["Mn", "4c", 0.1347, 0.25, 0.0285], ["O", "4c", 0.28, 0.25, 0.3211], ["O", "4c", 0.4655, 0.25, 0.7145]], "relaxed_in": "r²SCAN+U (U = 1.7 eV on Mn)", "starting_structure": "a measured one from the Crystallography Open Database"}, "ground_state": {"method": "r²SCAN+U", "program": "dft", "energy_above_hull_meV_per_atom": 0}, "notes_on_the_results": {"notes": ["By their coarse meshes of k-points, the list's energies can be several meV off.", "Spins are parallel out to 2.88 Å, and opposed in all of the Mn–Mn pairs at 3.42 Å and in none at 4.52 Å. The spins form alternating (001) layers, 2.3 Å apart.", "This is the lowest state found from 20 collinear starts. The list's distances and energies, per Mn, are from rougher runs with fewer k-points, on one structure close to the final one. With the two compared states relaxed and with the full k-points, this state lies 25 meV per Mn below parallel spins. The list leaves out further states, from +12.0 up."]}}